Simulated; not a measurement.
{"formula": "C3H5LiO4", "space_group": "P2_1/c", "property": "surface energy and band edges", "of": {"face": "(1 0 -2)", "termination": "half a plane of H, with LiO at 0.88 Å beneath it as cut"}, "method": {"name": "r²SCAN+rVV10 on a slab, with HSE06 for the band edges that are marked so", "program": "dft", "known_error": "In our tests on ten faces, ionisation energies were on average 0.4 eV off in HSE06 and 0.8 in r²SCAN, and up to 1.1 and 1.7 too low (MgO), and seven faces' affinities 0.3 and 0.4 eV off on average, and up to 0.9 and 1.2; the surface energy is untested."}, "notes": ["The band edges are the crystal's own, and leave out the face's states in the gap.", "Layers, chains or molecules can stay where the learned potential left them, with forces under the limit, so the outer atoms' moves are unsure.", "The cut leaves half of one plane on each side, and a face that ends in a whole plane can have very different values.", "The cut breaks 3.1 Li–O (1.90 Å) bonds per nm², for the two new faces together.", "The slab is bare and stoichiometric. A learned potential (PET-OMat) chose its cut and starting positions, from which r²SCAN+rVV10 relaxed it, with its middle held. A reconstruction may have been missed.", "The remaining notes are on the crystal's structure and ground state.", "The gap in r²SCAN+rVV10 is typically 20 to 30% too narrow, by our tests."], "structure": {"cell": {"a": 4.982, "b": 11.395, "c": 8.69, "beta": 106.86}, "sites": [["Li", "4e", 0.1816, 0.1004, 0.2222], ["H", "4e", 0.2181, 0.61, 0.644], ["H", "4e", 0.2963, 0.0921, 0.7637], ["H", "4e", 0.3052, 0.6956, 0.232], ["H", "4e", 0.3383, 0.0241, 0.5885], ["H", "4e", 0.4475, 0.7105, 0.9757], ["C", "4e", 0.1176, 0.2366, 0.4913], ["C", "4e", 0.4238, 0.0909, 0.6797], ["C", "4e", 0.4113, 0.211, 0.6006], ["O", "4e", -0.0104, 0.175, 0.0215], ["O", "4e", 0.0205, 0.1673, 0.3757], ["O", "4e", 0.294, 0.5599, 0.7397], ["O", "4e", 0.5111, 0.6992, 0.2825]], "relaxed_in": "r²SCAN+rVV10", "starting_structure": "a measured one from the Crystallography Open Database", "slab": {"atoms": 260, "thickness_A": 18.6, "surface_cell": {"a": 11.16, "b": 11.39, "gamma": 90.0}}}, "values": {"surface_energy_J_per_m2": 0.23, "ionisation_energy_eV": 6.53, "electron_affinity_eV": 1.02, "ionisation_energy_hse06_eV": 7.36, "electron_affinity_hse06_eV": 0.51, "gap_at_face_eV": 4.98, "filled_surface_states_above_valence_top_eV": 0.52, "tensile_surface_stress_averaged_over_directions_N_per_m": 0.0, "outer_atoms_move_out_from_slab_middle_A": {"H": 0.01}}, "ground_state": {"method": "r²SCAN+rVV10", "program": "dft", "energy_above_hull_meV_per_atom": 155, "magnetic_order": "none"}, "run_times": {"this_property": ["The learned potential PET-OMat, first guess at the structure, which DFT may not use (52 atoms): 14 s on 4 vCPUs (Intel Xeon).", "The learned potential PET-OMat, screening and relaxations of candidate slabs, 5 runs: from 9 s (at most 128 atoms) to 19 min (at most 200 atoms, 9 faces) on 16 vCPUs, summing to 39 min.", "r²SCAN+rVV10 relaxation in a fixed cell, 6 runs (cell with vacuum): from 16 s (52 atoms, 8 k-points, 10 steps) to 2.4 min (260 atoms, 4 k-points, 9 steps) on 16 vCPUs, summing to 7.9 min.", "r²SCAN+rVV10 single point, 12 runs: from 6 s (52 atoms, 45 k-points) to 63 s (260 atoms, 4 k-points, cell with vacuum) on 16 vCPUs, summing to 4.5 min.", "r²SCAN+rVV10 single point with band energies, 5 runs: from 6 s (52 atoms, 12 k-points, bands at 1 k-point) to 2.4 min (260 atoms, 4 k-points, bands at 14 k-points, cell with vacuum) on 16 vCPUs (AMD EPYC), summing to 5.0 min.", "HSE06 single point with band energies (52 atoms, 12 k-points, bands at 4 k-points): 33 s on 16 vCPUs (AMD EPYC).", "HSE06 single point, 3 runs (cell with vacuum): from 16 s (52 atoms, 6 k-points) to 3.4 min (156 atoms, 4 k-points) on 16 vCPUs (AMD EPYC), summing to 5.3 min.", "Together these used 17 vCPU-hours.", "These runs were for 3 cuts of its faces together."]}}